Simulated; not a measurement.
{"material": "I4₁md NbP(001) on Fm-3m PaAs(100)", "family": "joints between two conductors", "design": {"substrate": "PaAs", "film": "NbP", "fit": 1}, "method": "One abrupt interface between two stoichiometric slabs in vacuum, at 0 K, with the film strained to the substrate. Indices are on the axes of each space group's standard setting. Each crystal was relaxed beforehand in r²SCAN+rVV10 in VASP. The learned potential PET-MAD ranked its faces and endings, and with D3 chose the arrangement, and but for magnetic metals and some other magnets set the film's thinning and inner displacements and each slab's far face, which DFT holds as they are. On earlier builds of our DFT code (PAW, 480 eV, dipole correction), r²SCAN+rVV10 first relaxed up to 6 Å on each side of the interface, and the same atoms of each slab alone, for up to three pairs of endings. The reported pair is the one that then had the highest work of separation less the cost of its two cuts, which is the potential's less what the bare slabs gain in DFT. The (001) of NbP is cut with its metal outermost. Wherever its bare slab's outer plane isn't yet wholly of P, the method starts that slab again with its outer bilayer slid and turned over, so that each Nb lies over an atom of P in the next bilayer, and each P over one of Nb. The film is then joined to the substrate again. PET-MAD, with D3, tries 48 placings of the two relaxed slabs as rigid bodies, and r²SCAN+rVV10 relaxes the best. That cell ends 0.20 J/m² above the first, so the first is reported. In the reported joined cell, NbP's outer plane is still wholly of Nb. The other bare slab is the search's own, and may not be its lowest.", "check_against_measurements": {"summary": "The works were compared with published values for 30 pairs. The 6 pairs of solid elements, whose values rest on estimated surface energies, were 0.27 J/m² off (root mean square), but the 24 of a metal on a carbide, nitride or boride, mostly measured as liquid drops and then raised by 28% (the median by which the solid metals' calculated surface energies exceed their liquids' measured surface tensions), were 1.3 J/m² too high on average, and their differences hardly beat predicting none (1.15 against 1.26 J/m²). The work functions of 41 faces, nearly all of elements, were 0.31 eV off, and 0.11 eV too low on average. Works between other compounds, and the distance, are unchecked. About a fifth of the library was added after this comparison: most of its magnets, ordered alloys and semimetals, every crystal of over 24 atoms, and those with Pr, Nd or a noble gas.", "properties": {"work of separation": {"bar": "missed, with an error in a change of 1.18 J/m², against a bar of 0.45 and 1.44 for predicting no change", "least_change_taken_as_resolved": "1.45 J/m²"}, "contact potential": {"bar": "missed, with an error in a change of 0.41 eV, against a bar of 0.30 and 0.82 for predicting no change", "least_change_taken_as_resolved": "0.45 eV"}}}, "warnings": ["Nothing tests how far the two crystals would react in time, or whether this interface could be grown. Other faces, endings or oxygen contents can give very different values."], "caution": "Some of these results are doubtful; see the notes after them.", "substrate": {"formula": "PaAs", "space_group": "Fm-3m", "lattice_lengths_A": [5.767, 5.767, 5.767], "face": "(100)", "cells_in_the_ending": 1, "outer_planes_before_relaxing": "PaAs, PaAs at 2.9 Å", "on_the_relaxed_bare_face": "each element's outermost atom lies at a depth of 0.0 Å for As and 0.4 Å for Pa", "bare_work_function_eV": 3.32}, "film": {"formula": "NbP", "space_group": "I4_1md", "lattice_lengths_A": [3.334, 3.334, 11.399], "face": "(001)", "cells_in_the_ending": 1, "outer_planes_before_relaxing": "Nb, P at 0.9 Å, Nb at 2.8 Å", "on_the_relaxed_bare_face": "each element's outermost atom lies at a depth of 0.0 Å for P and 1.0 Å for Nb", "note": "The lattice lengths are the unstrained crystal's, and the bare levels the strained film's.", "bare_work_function_eV": 4.6}, "fit": "8 cells of NbP(001) on 5 of PaAs(100), with [110] along [01-3], in 83.2 Å² and 120 atoms; the film is strained by −3.3% and −3.3% in the plane and +3.1% along its normal", "values": {"work_of_separation_J_per_m2": 1.98, "shortest_distance_across_A": 2.48, "contact_potential_eV": 1.28}, "standard_errors": {}, "definitions": {"work_of_separation_J_per_m2": "The energy to part the interface into two relaxed slabs, with the film still strained.", "shortest_distance_across_A": "The shortest distance between an atom of the substrate and one of the film.", "contact_potential_eV": "The film's work function less the substrate's, on the bare faces that join."}, "search": ["the learned potential PET-MAD, with D3's dispersion, relaxed 32 placings, and has a work of separation of 3.52 J/m² for this one, against its own bare slabs", "PaAs ends, before relaxing and in one cell of its face, in PaAs, PaAs at 2.9 Å", "NbP ends, before relaxing and in one cell of its face, in Nb, P at 0.9 Å, Nb at 2.8 Å"], "other_endings": [], "bonding": "shortest distance across 2.48 Å (Nb–Pa, the film's atom first); contacts within 1.17 times their covalent radii and 0.7 Å of both atoms' shortest: Nb–Pa 10.8 per nm² at 2.48–3.21 Å, Nb–As 10.8 per nm² at 2.54–2.96 Å, P–Pa 4.8 per nm² at 3.53–3.54 Å", "structure": {"cell_A": [[4.078, 8.156, 0.0], [-8.156, 4.078, 0.0], [0.0, 0.0, 38.4]], "symbols": "Pa As Pa As Pa As Pa As Pa As Pa As Pa As Pa As Pa As Pa As Pa As Pa As Pa As Pa As Pa As Pa As Pa As Pa As Pa As Pa As P Nb P Nb P Nb P Nb P Nb P Nb P Nb P Nb P Nb P Nb P Nb P Nb P Nb P Nb P Nb P Nb P Nb P Nb P Nb P Nb P Nb P Nb P Nb P Nb P Nb P Nb P Nb P Nb P Nb P Nb P Nb P Nb P Nb P Nb P Nb P Nb P Nb P Nb P Nb P Nb", "substrate_atoms": 40, "positions_from_the_learned_potential_A": [[-2.03, 6.09, 7.64], [-4.07, 4.05, 7.27], [-4.07, 4.08, 10.28], [-2.03, 6.12, 10.38], [-2.04, 6.14, 13.25], [-4.08, 4.11, 13.13], [-4.07, 4.03, 15.94], [-2.02, 6.14, 16.19], [-2.03, 10.17, 7.64], [-4.07, 8.13, 7.27], [-4.07, 8.16, 10.28], [-2.03, 10.2, 10.38], [-2.04, 10.21, 13.25], [-4.08, 8.17, 13.2], [-4.08, 8.18, 16.08], [-2.03, 10.24, 16.19], [-6.11, 6.09, 7.64], [-4.07, 12.2, 7.27], [-8.15, 4.08, 10.28], [-6.11, 6.12, 10.38], [-6.1, 6.14, 13.25], [-8.15, 4.08, 13.12], [-0.0, 0.09, 15.93], [-6.13, 6.12, 16.2], [2.05, 6.09, 7.64], [0.0, 4.05, 7.27], [0.01, 4.08, 10.28], [2.05, 6.12, 10.38], [2.05, 6.12, 13.25], [0.01, 4.1, 13.12], [-0.08, 4.1, 15.93], [2.01, 6.14, 16.2], [-2.03, 2.02, 7.64], [0.0, 8.13, 7.27], [0.01, 8.16, 10.28], [-2.03, 2.04, 10.38], [-2.03, 2.05, 13.14], [-0.01, 8.17, 13.12], [0.08, 8.18, 15.92], [-2.04, 2.06, 15.9], [-5.09, 6.14, 31.13], [-3.05, 5.12, 30.15], [-5.6, 7.67, 28.2], [-3.56, 6.65, 27.18], [1.03, 3.09, 25.27], [-5.09, 6.14, 24.26], [-6.62, 5.64, 22.35], [-4.58, 4.6, 21.35], [-5.08, 6.09, 19.46], [-3.01, 5.18, 18.5], [-3.05, 10.22, 31.13], [-1.01, 9.2, 30.15], [-3.56, 11.75, 28.2], [-1.52, 10.73, 27.18], [3.06, 7.17, 25.27], [-3.05, 10.22, 24.26], [-4.59, 9.73, 22.34], [-2.54, 8.7, 21.36], [-3.08, 10.27, 19.46], [-1.08, 9.25, 18.48], [-4.07, 3.09, 31.13], [-2.03, 2.07, 30.15], [-4.58, 4.61, 28.2], [-2.54, 3.6, 27.18], [-6.11, 4.11, 25.27], [-4.07, 3.09, 24.26], [-1.52, 10.73, 22.35], [0.51, 9.71, 21.32], [-4.06, 3.11, 19.37], [-2.04, 2.07, 18.44], [-1.01, 4.11, 31.13], [1.03, 3.09, 30.15], [-1.52, 5.63, 28.2], [0.52, 4.62, 27.18], [-3.05, 5.13, 25.27], [-1.01, 4.11, 24.26], [-2.54, 3.58, 22.34], [-0.5, 2.58, 21.32], [-0.98, 4.09, 19.36], [1.08, 3.04, 18.49], [-2.03, 7.16, 31.13], [0.01, 6.14, 30.15], [-2.54, 8.69, 28.2], [-0.5, 7.67, 27.18], [-4.07, 8.19, 25.27], [-2.03, 7.16, 24.26], [-3.55, 6.64, 22.34], [-1.51, 5.62, 21.33], [-1.97, 7.19, 19.45], [0.0, 6.14, 18.38], [1.03, 8.18, 31.13], [3.07, 7.16, 30.15], [0.52, 9.71, 28.2], [2.56, 8.69, 27.18], [-1.01, 9.2, 25.27], [1.03, 8.18, 24.26], [-0.5, 7.67, 22.34], [1.52, 6.67, 21.33], [0.98, 8.2, 19.36], [3.01, 7.11, 18.5], [0.01, 1.05, 31.13], [-6.11, 4.11, 30.15], [-0.5, 2.57, 28.2], [-6.62, 5.63, 27.18], [-2.03, 2.07, 25.27], [0.01, 1.05, 24.26], [2.54, 8.71, 22.33], [-3.57, 11.77, 21.35], [-0.02, 1.02, 19.37], [-6.12, 4.11, 18.39], [2.05, 5.13, 31.13], [-4.07, 8.18, 30.15], [1.54, 6.65, 28.2], [-4.58, 9.71, 27.18], [0.01, 6.15, 25.27], [2.04, 5.13, 24.26], [0.51, 4.62, 22.34], [-5.6, 7.67, 21.36], [1.97, 5.1, 19.46], [-4.08, 8.18, 18.68]], "relaxed_positions_A": [[-2.03, 6.09, 7.64], [-4.07, 4.05, 7.27], [-4.07, 4.08, 10.28], [-2.03, 6.12, 10.38], [-2.02, 6.12, 13.27], [-4.07, 4.1, 13.14], [-4.03, 4.04, 15.99], [-1.95, 6.16, 16.25], [-2.03, 10.17, 7.64], [-4.07, 8.13, 7.27], [-4.07, 8.16, 10.28], [-2.03, 10.2, 10.38], [-2.03, 10.21, 13.26], [-4.07, 8.16, 13.28], [-4.07, 8.17, 16.24], [-2.04, 10.28, 16.23], [-6.11, 6.09, 7.64], [-4.07, 12.2, 7.27], [-8.15, 4.08, 10.28], [-6.11, 6.12, 10.38], [-6.11, 6.12, 13.26], [-8.15, 4.07, 13.14], [-0.04, 0.07, 15.99], [-6.11, 6.06, 16.23], [2.05, 6.09, 7.64], [0.0, 4.05, 7.27], [0.01, 4.08, 10.28], [2.05, 6.12, 10.38], [2.04, 6.13, 13.27], [0.02, 4.08, 13.13], [-0.08, 4.05, 15.98], [1.96, 6.1, 16.25], [-2.03, 2.02, 7.64], [0.0, 8.13, 7.27], [0.01, 8.16, 10.28], [-2.03, 2.04, 10.38], [-2.03, 2.05, 13.14], [-0.01, 8.17, 13.13], [0.09, 8.21, 15.98], [-2.03, 2.06, 15.9], [-5.09, 6.14, 31.23], [-3.05, 5.12, 30.25], [-5.6, 7.66, 28.31], [-3.56, 6.65, 27.28], [1.02, 3.08, 25.37], [-5.09, 6.14, 24.36], [-6.63, 5.63, 22.43], [-4.58, 4.59, 21.41], [-5.07, 6.08, 19.52], [-2.99, 5.16, 18.55], [-3.05, 10.21, 31.23], [-1.01, 9.19, 30.25], [-3.56, 11.74, 28.31], [-1.52, 10.72, 27.28], [3.06, 7.16, 25.37], [-3.05, 10.21, 24.36], [-4.59, 9.72, 22.44], [-2.55, 8.69, 21.43], [-3.08, 10.27, 19.52], [-1.09, 9.23, 18.53], [-4.07, 3.08, 31.23], [-2.03, 2.06, 30.25], [-4.58, 4.61, 28.31], [-2.54, 3.59, 27.28], [-6.11, 4.1, 25.37], [-4.07, 3.08, 24.36], [-1.52, 10.72, 22.43], [0.5, 9.7, 21.37], [-4.05, 3.11, 19.4], [-2.03, 2.06, 18.44], [-1.01, 4.1, 31.23], [1.03, 3.08, 30.25], [-1.52, 5.63, 28.31], [0.52, 4.61, 27.28], [-3.05, 5.12, 25.37], [-1.01, 4.1, 24.36], [-2.53, 3.57, 22.41], [-0.49, 2.57, 21.37], [-0.95, 4.08, 19.4], [1.1, 3.04, 18.53], [-2.03, 7.16, 31.23], [0.01, 6.14, 30.25], [-2.54, 8.68, 28.31], [-0.5, 7.67, 27.28], [-4.07, 8.18, 25.37], [-2.03, 7.16, 24.36], [-3.55, 6.63, 22.44], [-1.52, 5.61, 21.4], [-1.96, 7.18, 19.52], [0.0, 6.14, 18.41], [1.03, 8.18, 31.23], [3.07, 7.16, 30.25], [0.52, 9.7, 28.31], [2.56, 8.69, 27.28], [-1.01, 9.2, 25.37], [1.02, 8.18, 24.36], [-0.5, 7.66, 22.43], [1.53, 6.66, 21.4], [0.96, 8.2, 19.4], [3.0, 7.11, 18.55], [0.01, 1.04, 31.23], [-6.11, 4.1, 30.25], [-0.5, 2.57, 28.31], [-6.62, 5.63, 27.28], [-2.03, 2.06, 25.37], [0.0, 1.04, 24.36], [2.54, 8.71, 22.41], [-3.56, 11.76, 21.41], [-0.02, 1.01, 19.4], [-6.11, 4.1, 18.43], [2.05, 5.12, 31.23], [-4.07, 8.18, 30.25], [1.54, 6.64, 28.31], [-4.58, 9.7, 27.28], [0.01, 6.14, 25.37], [2.04, 5.12, 24.36], [0.51, 4.61, 22.43], [-5.6, 7.66, 21.43], [1.97, 5.1, 19.52], [-4.07, 8.18, 18.72]], "largest_force_eV_per_A": 0.022}, "notes_on_the_results": {"warnings": ["Alone, the slab of NbP has rearranged, moving an atom of Nb by 2.0 Å. Its bare levels are that slab's, and the work is measured against it.", "The new slab is one more start, and not a search of the face's reconstructions, and the second joined cell is one more placing. A lower joined cell would have a higher work, and could have another line-up and dipole. The comparison with measurements had each search's own bare slabs and joined cell, so it doesn't test a work that is found this way."]}, "run_times": ["structure search with the learned potential PET-MAD and D3 (120 atoms): 120 s on 16 vCPUs (AMD EPYC).", "r²SCAN+rVV10 relaxation of a slab in our DFT code, 2 runs (40 to 120 atoms): 462 to 2,266 s each on 16 vCPUs (Intel Xeon).", "r²SCAN+rVV10 single point of a slab in our DFT code, 2 runs (40 to 120 atoms): 437 to 4,222 s each on 16 vCPUs (Intel Xeon).", "r²SCAN+rVV10 relaxation of a slab in our DFT code (80 atoms): 261 s on 16 vCPUs (Intel Xeon).", "r²SCAN+rVV10 single point of a slab in our DFT code (80 atoms): 144 s on 16 vCPUs (Intel Xeon).", "r²SCAN+rVV10 single point of a slab in our DFT code, 2 runs (120 atoms): 153 to 221 s each on 16 vCPUs (AMD EPYC).", "r²SCAN+rVV10 single point of a slab in our DFT code, 3 runs (40 to 80 atoms): 60 to 69 s each on 8 vCPUs (AMD EPYC).", "r²SCAN+rVV10 relaxation of a slab in our DFT code (80 atoms): 74 s on 8 vCPUs (AMD EPYC).", "search of a film's placings with the learned potential PET-MAD and D3 (120 atoms): 48 s on 16 vCPUs (Intel Xeon).", "r²SCAN+rVV10 relaxation of a slab in our DFT code (120 atoms): 349 s on 16 vCPUs (AMD EPYC)."]}